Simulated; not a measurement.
{"formula": "Cs2PtH6", "space_group": "Fm-3m", "property": "surface energy and band edges", "of": {"face": "(3 3 1)", "termination": "2 H, with Cs at 0.61 Å beneath it as cut"}, "method": {"name": "r²SCAN on a slab, with HSE06 for the band edges that are marked so", "program": "dft", "known_error": "In our tests on ten faces, ionisation energies were on average 0.4 eV off in HSE06 and 0.8 in r²SCAN, and up to 1.1 and 1.7 too low (MgO), and seven faces' affinities 0.3 and 0.4 eV off on average, and up to 0.9 and 1.2; the surface energy is untested."}, "notes": ["The band edges are the crystal's own, and leave out the face's states in the gap.", "The cut isn't flat, but goes round some atoms.", "The cut breaks 20.5 Cs–H (3.23 Å) bonds per nm², for the two new faces together.", "The slab is bare and stoichiometric. A learned potential (PET-OMat) chose its cut and starting positions, from which r²SCAN relaxed it, with its middle held. A reconstruction may have been missed.", "The remaining notes are on the crystal's structure and ground state.", "The gap in r²SCAN is typically 20 to 30% too narrow, by our tests.", "With spin–orbit coupling a gap in r²SCAN is usually too narrow, so it needn't be nearer the real one than the gap without."], "values": {"surface_energy_J_per_m2": 0.17, "ionisation_energy_eV": 5.55, "electron_affinity_eV": 1.31, "ionisation_energy_hse06_eV": 5.97, "electron_affinity_hse06_eV": 1.08, "gap_at_face_eV": 3.97, "filled_surface_states_above_valence_top_eV": 0.28, "tensile_surface_stress_averaged_over_directions_N_per_m": 0.1, "outer_atoms_move_out_from_slab_middle_A": {"H": -0.12}}, "structure": {"cell": {"a": 8.978}, "sites": [["Cs", "8c", 0.25, 0.25, 0.25], ["Pt", "4a", 0, 0, 0], ["H", "24e", 0.1828, 0, 0]], "relaxed_in": "r²SCAN", "starting_structure": "a calculated one from the Materials Project", "slab": {"atoms": 72, "thickness_A": 16.5, "surface_cell": {"a": 6.35, "b": 14.2, "gamma": 77.1}}}, "ground_state": {"method": "r²SCAN", "program": "dft", "energy_above_hull_meV_per_atom": 0, "magnetic_order": "none"}, "notes_on_the_results": {"notes": ["The values leave out spin–orbit coupling, which takes the crystal's gap from 4.25 to 4.12 eV, and can move both band edges."]}, "run_times": {"this_property": ["The learned potential PET-OMat, first guess at the structure, which DFT may not use (9 atoms): 9 s on 4 vCPUs (AMD EPYC).", "The learned potential PET-OMat, screening and relaxations of candidate slabs, 3 runs (at most 128 atoms): from 44 s (1 face) to 5.0 min (10 faces) on 16 vCPUs (AMD EPYC), summing to 7.3 min.", "r²SCAN relaxation in a fixed cell, 6 runs (cell with vacuum): from 8 s (27 atoms, 9 k-points, 3 steps) to 33 s (72 atoms, 9 k-points, 4 steps) on 16 vCPUs (AMD EPYC), summing to 1.9 min.", "r²SCAN single point, 8 runs: from 8 s (9 atoms, 80 k-points) to 31 s (45 atoms, 2 k-points, cell with vacuum) on 4 vCPUs, summing to 2.1 min.", "r²SCAN single point, 4 runs (cell with vacuum): from 10 s (36 atoms, 12 k-points) to 24 s (72 atoms, 8 k-points) on 16 vCPUs (AMD EPYC), summing to 73 s.", "r²SCAN single point with band energies, 3 runs (cell with vacuum): from 10 s (36 atoms, 16 k-points, bands at 7 k-points) to 43 s (72 atoms, 8 k-points, bands at 15 k-points) on 16 vCPUs (AMD EPYC), summing to 90 s.", "r²SCAN single point with band energies, 2 runs (9 atoms, bands at 1 k-point): 5 s (3×3×3 k-mesh) and 5 s (4×4×4 k-mesh) on 4 vCPUs (AMD EPYC).", "HSE06 single point with band energies, 2 runs (9 atoms, 3×3×3 k-mesh, bands at 1 k-point): 4 to 5 s each on 16 vCPUs (AMD EPYC).", "HSE06 single point, 3 runs (cell with vacuum): from 16 s (27 atoms, 4 k-points) to 26 s (45 atoms, 2 k-points) on 16 vCPUs (AMD EPYC), summing to 68 s.", "Together these used 3.7 vCPU-hours.", "These runs were for 3 cuts of its faces together."]}}